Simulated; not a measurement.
{"property": "migration barrier, by several methods", "host": "SiC", "host_structure": "3C", "defect": "interstitial B", "charge": 1, "unpaired_electrons": 0, "definition": "The highest point of the lowest path that was found on which the guest can travel without end in at least one direction, counted from the defect's lowest form (a form is a relaxed local minimum), at a fixed charge and spin. As for diffusion in equilibrium, the path needn't pass through that form, though a guest that starts there has to get out of it first. The guest may take a host atom's site while that atom stays beside it (within 3.3 Å for the lowest form, unless the path has a lower one, and about 4.7 Å on the way, or 0.3 Å more in the larger cell). It leaves out the energy to form the defect, and any trapping at others. That path is r²SCAN's, for travel in all three dimensions. A rough first look in r²SCAN tried the charges +3, +1 and −1. This one was taken as the lowest of those over part of the gap. It needn't be the stable one at a given Fermi level.", "in_every_method": "The structures are r²SCAN's, in fixed supercells on the host's r²SCAN lattice, and the other methods' values are at those. A method shares the doubts of those that it builds on. There is no zero-point, thermal or spin–orbit term, and the two functionals have no added dispersion term. The values are for supercells with no spin polarisation, and a state with opposite moments on two parts of the defect can be lower. A charged cell has a uniform background, and no correction, which would nearly cancel in a barrier.", "check_against_measurements": "Only the two functionals were set against measurements of anything like this defect. The search can miss a lower form or path, which no later method would mend, and a measured barrier can include trapping or be along a harder direction.", "methods": [{"method": "r²SCAN", "program": "dft", "how": "Plane-wave PAW DFT, on the host's r²SCAN lattice, with the supercell fixed and all atoms free. Forms were relaxed from many starts and joined by climbing-image elastic bands, in r²SCAN at 420 eV, in 128 sites with one mean-value k-point. The search then went on from its low forms and hops in 250 sites with one mean-value k-point. In all it took 101 relaxations and 86 bands in r²SCAN. r²SCAN's barrier is from single points on the deciding structures, at 520 eV with 2×2×2 k-points. Those runs were made earlier, and aren't among the times below.", "known_error": "It missed 10 loosely measured barriers of interstitials, most in nitrides, by 0.43 eV on average (at worst 1.15 too low).", "doubts": ["Some of these results are doubtful; see the notes after them."], "barrier_eV": 1.03, "notes_on_the_results": {"doubts": ["The lowest form's or the saddle's largest moves, in the smaller cell and then in HSE06, add up to over 0.8 Å, so HSE06's value is less sure. That was in the earlier runs, in which HSE06 also relaxed the structures."]}}, {"method": "HSE06", "program": "dft", "how": "r²SCAN's value, plus the change from r²SCAN to HSE06 in self-consistent single points, in 128 sites at 520 eV with one mean-value k-point.", "known_error": "With its own structures it did about as well as r²SCAN on those.", "barrier_eV": 1.18}, {"method": "RPA+ on r²SCAN's orbitals", "program": "dft", "how": "r²SCAN's value, plus the change from r²SCAN to exact exchange with random-phase correlation and a local short-range correction, evaluated once on r²SCAN's orbitals. That is for the whole cell of 128 sites at 500 eV, without the cores' correlation, at the one k-point (½, ½, 0).", "known_error": "It wasn't checked on this sort of defect, and was no nearer than r²SCAN to other guests' measured barriers. Another k-point moved its change by up to 0.24 eV in a test with a small gap, and by 0.03 or less in four others.", "barrier_eV": 1.01, "each_run_with_its_scf": ["23.1 minutes on 32 vCPUs, with 23 GiB", "22.6 minutes on 32 vCPUs, with 23 GiB"]}, {"method": "RPA+ on HSE06's orbitals", "program": "dft", "how": "HSE06's value, plus the change from HSE06 to exact exchange with random-phase correlation and a local short-range correction, evaluated once on HSE06's orbitals. That is for the whole cell of 128 sites at 500 eV, without the cores' correlation, at the one k-point (½, ½, 0).", "known_error": "It wasn't checked on this sort of defect, and was no nearer than r²SCAN to other guests' measured barriers. Other k-points moved its change by up to 0.05 eV in five hops in Si and Ge.", "barrier_eV": 1.03, "each_run_with_its_scf": ["39.1 minutes on 32 vCPUs, with 37 GiB", "25.7 minutes on 32 vCPUs, with 37 GiB"]}, {"method": "CCSD(T) embedded in RPA+", "program": "dft", "how": "The value in RPA+ on HSE06's orbitals, plus the change when coupled cluster with singles, doubles and perturbative triples replaces it for 58 electrons on and around 1 B, 7 C and 8 Si, in the same cell and at the same k-point. It keeps about 8 to 11 virtual natural orbitals for each occupied one, with an MP2 correction for more. The rest of the crystal stays in RPA+.", "known_error": "It wasn't checked on this sort of defect, and was no nearer than r²SCAN to other guests' measured barriers. A larger region or more virtual orbitals moved it by up to 0.03 eV in five simple closed-shell hops.", "barrier_eV": 1.13, "each_run_with_its_scf_and_rpa": ["64.8 minutes on 32 vCPUs, with 41 GiB", "60.9 minutes on 32 vCPUs, with 42 GiB"]}], "warnings_in_those_runs": {"correlation_precision": "With these settings, the correlated method runs partly below double precision."}, "structures": {"about": "r²SCAN's places in the smaller cell, in Å, of the atoms near the change, at the minimum and then at the saddle, where like atoms are paired by nearness. The saddle needn't lie beside the minimum, so the arrows needn't show a single hop, and an atom's periodic image may be nearer to the guest than the place that is shown. A star marks CCSD(T)'s region.", "unit_cell_ang": [[4.356, 0.0, 0.0], [0.0, 4.356, 0.0], [0.0, 0.0, 4.356]], "supercell_ang": [[0.0, 8.713, 8.713], [8.713, 0.0, 8.713], [8.713, 8.713, 0.0]], "atoms": ["B* 0.00 0.00 0.00 → 0.36 -0.35 0.33", "C* 0.55 -0.55 1.51 → 0.58 -0.55 1.74", "C* 0.54 1.51 -0.55 → 0.61 1.61 -0.61", "C* -1.51 -0.54 -0.55 → -1.63 -0.62 -0.63", "Si* -0.45 -1.87 0.45 → -0.62 -1.96 0.27", "Si* 1.87 0.45 0.45 → 1.97 0.62 0.30", "Si* -0.45 0.45 -1.88 → -0.46 0.45 -1.72", "Si* -0.51 0.51 2.69 → -0.53 0.54 2.74", "C* -1.59 1.59 1.59 → -1.57 1.57 1.56", "C* 2.86 -0.64 -0.64 → 2.90 -0.63 -0.67", "C* 0.64 -2.86 -0.64 → 0.63 -2.91 -0.68", "Si* 1.68 -1.68 -1.69 → 1.69 -1.70 -1.68", "Si* -2.69 0.51 0.50 → -2.68 0.47 0.48", "Si* -0.51 2.69 0.50 → -0.48 2.68 0.48", "C* 0.64 -0.64 -2.86 → 0.62 -0.62 -2.79", "Si* 1.71 -1.71 2.61 → 1.73 -1.72 2.67"]}, "run_times": ["r²SCAN single point, in the DFT code, 2 runs (129 atoms): 7 to 10 s each on 16 vCPUs (AMD EPYC).", "HSE06 single point, in the DFT code, 2 runs (129 atoms): 41 to 48 s each on 16 vCPUs (AMD EPYC).", "RPA+ single point on r²SCAN's orbitals, in the DFT code, 2 runs (129 atoms): 1,359 to 1,388 s each on 32 vCPUs (AMD EPYC).", "RPA+ single point on HSE06's orbitals, in the DFT code, 2 runs (129 atoms): 1,543 to 2,348 s each on 32 vCPUs (AMD EPYC, Intel Xeon).", "CCSD(T) within RPA+ single point on HSE06's orbitals, in the DFT code, 2 runs (129 atoms): 3,658 to 3,891 s each on 32 vCPUs (AMD EPYC)."]}